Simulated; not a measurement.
{"formula": "Cu2CdSiSe4", "space_group": "I-42m", "property": "surface energy and band edges", "of": {"face": "(1 0 3)", "terminations": ["half a plane of Cu, with Se at 0.41 Å beneath it as cut", "half a plane of Cu, with Se at 0.24 Å beneath it as cut"]}, "method": {"name": "r²SCAN on a slab", "program": "dft"}, "notes": ["The cut leaves half of one plane on each side, and a face that ends in a whole plane can have very different values.", "The cut breaks 6.9 Cu–Se (2.41 Å), 1.7 Cd–Se (2.66 Å) and 1.7 Si–Se (2.30 Å) bonds per nm², for the two new faces together.", "The slab's two sides differ, so its energy and stress are their means, and any pair of numbers is in the order of the terminations.", "The slab is bare and stoichiometric. A learned potential (PET-OMat) chose its cut.", "The remaining notes are on the crystal's structure and ground state.", "r²SCAN puts Cu's and Ag's filled d levels too high, so such a compound's gap is typically 0.6 to 1.1 eV too narrow, and can close."], "caution": "Some of these results are doubtful; see the notes after them.", "values": {"mean_surface_energy_J_per_m2": null, "ionisation_energy_eV": null, "electron_affinity_eV": null}, "structure": {"cell": {"a": 5.733, "c": 10.897}, "sites": [["Cu", "4d", 0, 0.5, 0.25], ["Cd", "2a", 0, 0, 0], ["Si", "2b", 0, 0, 0.5], ["Se", "8i", 0.2229, 0.2229, 0.3687]], "relaxed_in": "r²SCAN", "starting_structure": "a calculated one from the Alexandria database", "slab": {"atoms": 96, "thickness_A": 18.4, "surface_cell": {"a": 10.58, "b": 11.47, "gamma": 74.3}}}, "ground_state": {"method": "r²SCAN", "program": "dft", "energy_above_hull_meV_per_atom": 0, "magnetic_order": "none"}, "notes_on_the_results": {"notes": ["As cut, the slab has an electric field inside, from a polar cut or from charge that passes between its sides, and it wasn't relaxed. Another termination of this face needn't have one. Such a field tilts a slab's levels, and makes its energy depend on its thickness. So its figures are unreliable, and none is given as a value."], "on_the_method": {"known_error": "None applies, since it gives no value."}}, "run_times": {"this_property": ["The learned potential PET-OMat, first guess at the structure, which DFT may not use (8 atoms): 12 s on 4 vCPUs (AMD EPYC).", "The learned potential PET-OMat, screening and relaxations of candidate slabs, 3 runs (at most 128 atoms): from 88 s (1 face) to 5.0 min (13 faces) on 16 vCPUs (AMD EPYC), summing to 8.0 min.", "r²SCAN relaxation in a fixed cell, 6 runs (cell with vacuum): from 19 s (24 atoms, 16 k-points, 5 steps) to 93 s (48 atoms, 12 k-points, 6 steps) on 16 vCPUs (AMD EPYC), summing to 5.7 min.", "r²SCAN single point, 5 runs: from 21 s (24 atoms, 9 k-points, cell with vacuum) to 42 s (24 atoms, 25 k-points, cell with vacuum) on 4 vCPUs (AMD EPYC), summing to 2.3 min.", "r²SCAN single point, 12 runs: from 13 s (32 atoms, 6 k-points, cell with vacuum) to 6.1 min (96 atoms, 30 k-points, cell with vacuum) on 16 vCPUs (AMD EPYC), summing to 16 min.", "r²SCAN single point with band energies, 3 runs (cell with vacuum): from 52 s (32 atoms, 25 k-points, bands at 28 k-points) to 3.4 min (72 atoms, 10 k-points, bands at 18 k-points) on 16 vCPUs (AMD EPYC), summing to 5.7 min.", "r²SCAN single point with band energies, 2 runs (8 atoms, bands at 1 k-point): 7 s (75 k-points) and 9 s (5×5×5 k-mesh) on 4 vCPUs (AMD EPYC).", "HSE06 single point with band energies (8 atoms, 75 k-points, bands at 1 k-point): 13 s on 16 vCPUs (AMD EPYC).", "HSE06 single point, 3 runs (cell with vacuum): from 52 s (24 atoms, 9 k-points) to 6.5 min (48 atoms, 6 k-points) on 16 vCPUs (AMD EPYC), summing to 9.2 min.", "Together these used 12 vCPU-hours.", "These runs were for 4 cuts of its faces together."]}}